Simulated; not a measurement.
{"formula": "Sc6TiIn5", "space_group": "Cmmm", "property": "relaxed structure and formation energy", "method": {"name": "r²SCAN", "program": "dft", "known_error": "On alloys and other crystals with few anions or none in our tests, it missed measured formation enthalpies by 0.05 eV per atom and volumes by 1.5% on average. Its competing phases and elements may have used one too. Put on one zero, their energies agreed within 0.13 meV per atom in nine of ten, but about one magnetic run in fifty ended in another state."}, "notes": ["A learned potential took the relaxation's first steps, and DFT finished it. No distortion of lower symmetry was looked for, except any that an order of spins or orbitals brings, so the crystal may be unstable against one.", "The hull is built from a list of measured and predicted phases of these elements, in the same method. Most of those were relaxed by a learned potential and then loosely by DFT, which in a few left the potential's cell as it was.", "In our tests the cohesive energies of 22 transition metals missed by 0.4 eV per atom on average, and a compound carries its elements' errors in proportion.", "The states at the Fermi level are averaged over about 0.1 eV.", "A label such as Sc1 counts that element's sites, in the structure's order.", "The formation energy is relative to hcp Sc (ferromagnetic in r²SCAN, unlike the real metal; the moments lower that metal by about 40 meV per Sc atom), ω-Ti (lower in r²SCAN than its usual form) and tetragonal In.", "Our list of phases has no other structure of this formula, so none was compared.", "r²SCAN can give a metal moments that are too large, or that the real one lacks, and can choose the wrong order."], "structure": {"cell": {"a": 4.997, "b": 15.077, "c": 7.055}, "sites": [["Sc", "4k", 0, 0, 0.2571], ["Sc", "8n", 0, 0.3326, 0.2438], ["Ti", "2b", 0.5, 0, 0], ["In", "2c", 0.5, 0, 0.5], ["In", "4i", 0, 0.155, 0], ["In", "4j", 0, 0.1687, 0.5]], "relaxed_in": "r²SCAN", "before_relaxation": {"source": "a calculated one from the Alexandria database", "space_group": "Cmmm", "cell": {"a": 5.011, "b": 15.084, "c": 7.065}, "sites": [["Sc", "4k", 0, 0, 0.2536], ["Sc", "8n", 0, 0.3336, 0.2428], ["Ti", "2b", 0.5, 0, 0], ["In", "2c", 0.5, 0, 0.5], ["In", "4i", 0, 0.1564, 0], ["In", "4j", 0, 0.169, 0.5]]}}, "values": {"formation_energy_eV_per_atom": -0.487, "energy_above_hull_meV_per_atom": 3, "cohesive_energy_eV_per_atom": 3.89, "band_gap_eV": 0.0, "states_at_fermi_level_per_eV_per_atom": 0.56, "unenhanced_sommerfeld_coefficient_mJ_per_K2_per_mol_of_atoms": 1.33, "density_g_per_cm3": 5.57, "volume_Å3_per_atom": 22.14, "magnetic_order": "ferromagnetic", "kind_of_order_is_decided_in_this_method": true, "net_moment_μB_per_formula_unit": 3.63, "dimensions_of_bonding": 3, "is_polar": false, "nearest_neighbours_Å": {"Sc–In": 2.96, "Sc–Ti": 3.05}, "neighbours": {"Sc1": "6 In (2 at 2.96, 2 at 3.03 and 2 at 3.07 Å), 2 Ti at 3.09 Å and 6 Sc (1 at 3.43, 4 at 3.55 and 1 at 3.63 Å)", "Sc2": "7 In at 3.04 to 3.18 Å, 1 Ti at 3.05 Å and 6 Sc at 3.44 to 3.61 Å", "Ti": "8 Sc (4 at 3.05 and 4 at 3.09 Å) and 6 In (4 at 3.42 and 2 at 3.53 Å)", "In1": "8 Sc (4 at 3.03 and 4 at 3.10 Å), 2 Ti at 3.53 Å and 4 In at 3.56 Å", "In2": "8 Sc (2 at 2.96, 4 at 3.04 and 2 at 3.18 Å), 2 Ti at 3.42 Å and 2 In at 3.53 Å", "In3": "8 Sc (2 at 3.06, 2 at 3.07 and 4 at 3.08 Å) and 6 In (2 at 3.50, 2 at 3.53 and 2 at 3.56 Å)"}, "lowest_mixture_of_other_formulas": [{"formula": "ScIn", "space_group": "P4/mmm", "share_of_atoms": 0.667, "formation_energy_eV_per_atom": -0.556, "structure_is_from": "the Materials Project"}, {"formula": "Sc2In", "space_group": "P6_3/mmc", "share_of_atoms": 0.25, "formation_energy_eV_per_atom": -0.477, "structure_is_from": "the Materials Project"}, {"formula": "Ti", "share_of_atoms": 0.083}], "energy_above_that_mixture_meV_per_atom": 3}, "notes_on_the_results": {"notes": ["The relaxed crystal is itself among the listed phases, one from Alexandria."]}, "run_times": {"relaxation_and_ground_state": ["The learned potential PET-MAD, first guess at the structure, which DFT may not use (12 atoms): 11 s on 4 vCPUs (AMD EPYC).", "r²SCAN single point, 2 runs (12 atoms): 17 s (162 k-points, light settings) and 21 s (48 k-points, spin-polarised) on 4 vCPUs (AMD EPYC).", "r²SCAN single point, 12 runs (spin-polarised): from 8 s (12 atoms, 162 k-points, light settings) to 91 s (48 atoms, 80 k-points) on 16 vCPUs (AMD EPYC), summing to 5.3 min.", "r²SCAN relaxation (12 atoms, 144 k-points, spin-polarised, 5 steps): 22 s on 16 vCPUs (AMD EPYC).", "r²SCAN single point with band energies (12 atoms, 320 k-points, bands at 190 k-points, spin-polarised): 37 s on 16 vCPUs (AMD EPYC).", "Together these used 1.7 vCPU-hours."]}}